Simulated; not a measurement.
{"material": "amorphous C₃₅N₃₁Si₂₇O₇ at 2.504 g/cm³", "family": "covalent amorphous films", "design": {"base": "C", "second": "N", "second_percent": 31, "third": "Si", "third_percent": 27, "fourth": "O", "fourth_percent": 7, "packing": 81}, "nominal_atomic_percent": {"C": 35.0, "N": 31.0, "O": 7.0, "Si": 27.0}, "method": "Learned potentials (NEPs) cooled 6 melts of about 101 atoms (starting temperature 3700 to 4700 K) at 9.8 to 41 K/ps, at the design's density. Of several coolings of each, the amorphous one of lowest energy was annealed by the learned potential PET-MAD. The amorphous ones were 5 from NEP89. r²SCAN+rVV10 then relaxed each glass's atoms at 0 K. Springs hindered gas molecules from forming while it was hot, and O from bonding to C or H. The density is an input. So fast a quench leaves far more dangling bonds than a real film has, and the composition may really crystallise or unmix. VASP then calculated the cells in r²SCAN+rVV10 at one k-point, without spin. A cell counts as relaxed if no force is over 0.15 eV/Å. A learned potential proposes how the ions follow a strain or a field, and directions in which it slides are pinned. That can leave one cell's modulus a fifth too high. The moduli are Voigt's averages, an upper bound. Neighbours are counted within 0.4 Å of the sum of their covalent radii but not across four-membered rings, and their means are over the atoms other than hydrogen. The mean bond length averages each kind of bond's median, and leaves out bonds to hydrogen. The formation energy is from the elements' crystals and molecules, whose runs had their own cutoff and k-meshes, with no correction. The electrons' responses are plain r²SCAN's. The spectrum is of independent electrons on a finer mesh, with the empty bands raised by HSE06's shift. The index is at 633 nm, from ε∞ in a finite field, with that spectrum's dispersion. A defect's absorption can pull a cell's index below √ε∞.", "check_against_measurements": {"summary": "Against measurements on deposited films, at their measured densities, this method's mean error, and its root-mean-square error in a change, were: Young's modulus 15% high and 31% (9 cases, and 4 with no value); index 31% high and 76% (10 cases, and 7 with no value); dielectric constant κ 4% low and 23% (13 cases, and 1 with no value). Over amorphous materials of all sorts, they were 1% high and 2% for 50 bond lengths, and 1% high and 13% for 53 coordination numbers. The index did no better than predicting no change. No formation energy or thermal conductivity was compared.", "properties": {"Young's modulus": {"bar": "missed, with an error in a change of 31%, against a bar of 22% and 143% for predicting no change", "least_change_taken_as_resolved": "37%"}, "dielectric constant κ": {"bar": "missed, with an error in a change of 23%, against a bar of 15% and 40% for predicting no change", "least_change_taken_as_resolved": "27%"}, "mean bond length": {"bar": "missed, with an error in a change of 2.7% among films, against a bar of 2% and 22% for predicting no change", "least_change_taken_as_resolved": "4%"}, "mean coordination number": {"bar": "missed, with an error in a change of 13% (15% among films), against a bar of 10% and 69% for predicting no change", "least_change_taken_as_resolved": "17%"}}, "failed": {"refractive index": "an error in a change of 76%, against a bar of 3.5% and 18% for predicting no change"}}, "caution": "Some of these results are doubtful; see the notes after them.", "density_g_per_cm3": {"mean": 2.504, "standard_error": 0.0, "cells": 5}, "youngs_modulus_gpa": {"mean": 179.446, "standard_error": 12.09, "cells": 5}, "mean_coordination": {"mean": 3.129, "standard_error": 0.013, "cells": 5}, "mean_bond_length_angstrom": {"mean": 1.65, "standard_error": 0.004, "cells": 5}, "formation_energy_ev_per_atom": {"mean": -0.469, "standard_error": 0.021, "cells": 5}, "pressure_gpa": {"mean": -1.067, "standard_error": 1.516, "cells": 5}, "reuss_lower_bound_on_youngs_modulus_gpa": 168.012, "neighbours": {"C": {"C": {"number": 2.148, "median_distance_angstrom": 1.43}, "N": {"number": 0.324, "median_distance_angstrom": 1.356}, "Si": {"number": 0.5, "median_distance_angstrom": 1.883}}, "N": {"C": {"number": 0.365, "median_distance_angstrom": 1.356}, "Si": {"number": 2.429, "median_distance_angstrom": 1.746}}, "O": {"Si": {"number": 2.0, "median_distance_angstrom": 1.631}}, "Si": {"C": {"number": 0.647, "median_distance_angstrom": 1.883}, "N": {"number": 2.787, "median_distance_angstrom": 1.746}, "O": {"number": 0.515, "median_distance_angstrom": 1.631}, "Si": {"number": 0.059, "median_distance_angstrom": 2.373}}}, "notes_on_the_results": {"remarks": ["1 of the 6 melts ended with crystallites or stacked layers, and is left out.", "Cell 2 gave no response to a field. Its gap in r²SCAN is under 0.25 eV, which is too narrow for a finite field.", "Cell 3 gave no response to a field. Its gap in r²SCAN is under 0.25 eV, which is too narrow for a finite field.", "Cell 4 gave no response to a field. Its ε∞ was very uneven or far too large, as a level in the gap can make it, and is left out.", "HSE06's highest filled and lowest empty levels at Γ, which may be a defect's, lie 0.66, 0.33, 1.08 eV apart in the cells. It puts the six levels on each side of the gap 0.68 eV further apart, on average, than r²SCAN does."]}, "run_times": ["melt and quenches on learned NEPs in LAMMPS, and an anneal on PET-MAD-S 1.6, 6 runs (97 to 103 atoms): 3,163 to 6,055 s each on 4 vCPUs (AMD EPYC, Intel Xeon).", "r²SCAN+rVV10 relaxation in VASP, 5 runs (97 to 103 atoms): 428 to 980 s each on 16 vCPUs (AMD EPYC).", "r²SCAN response to a field in VASP, with no result, 2 runs: 51 to 77 s each on 16 vCPUs (AMD EPYC).", "r²SCAN+rVV10 elastic constants in VASP, 5 runs (97 to 103 atoms): 735 to 1,032 s each on 16 vCPUs (AMD EPYC, Intel Xeon).", "HSE06 levels in VASP, 3 runs (97 to 103 atoms): 98 to 546 s each on 16 vCPUs (AMD EPYC).", "r²SCAN optical spectrum in VASP, 3 runs (97 to 103 atoms): 411 to 654 s each on 16 vCPUs (AMD EPYC, Intel Xeon).", "r²SCAN response to a field in VASP (103 atoms): 2,640 s on 16 vCPUs (AMD EPYC).", "r²SCAN response to a field in VASP (again, by damped steps, as the Born charges had missed their sum rule) (103 atoms): 5,207 s on 16 vCPUs (Intel Xeon).", "r²SCAN+rVV10 force constants in VASP (103 atoms): 684 s on 16 vCPUs (AMD EPYC)."]}